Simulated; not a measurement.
{"formula": "Mn3SeI7", "space_group": "P3m1", "property": "Bader charges", "method": {"name": "r²SCAN+U+rVV10 (U = 1.7 eV on Mn), with Bader's analysis of the density", "program": "our DFT code", "known_error": "In our tests on over 100 crystals, our DFT code's and VASP's mean charges of an element differed by 0.01 e in the median, and by about 0.3 e at most, in perchlorates, where our DFT code's match a calculation with all the electrons."}, "notes": ["A Bader charge is not an oxidation state: in a salt it's usually smaller, and in an alloy it also counts how the atoms share the space.", "Our own script averages the atoms' charges, and gives any maximum of the density on a bond between two like atoms of a non-metal or metalloid to those atoms.", "Electrons between the atoms, as in an electride, count as an atom's unless the density has a maximum there.", "The values leave out spin–orbit coupling.", "The remaining notes are on the crystal's structure and ground state.", "r²SCAN+U+rVV10 can choose the wrong magnetic order, or give one to a crystal that really has none."], "caution": "The crystal's structure or ground state is in some doubt; see the notes after the results.", "structure": {"cell": {"a": 8.029, "c": 6.319}, "sites": [["Mn", "3d", 0.1599, 0.8401, 0], ["Se", "1a", 0, 0, 0.2046], ["I", "1b", "1/3", "2/3", 0.7539], ["I", "3d", 0.5013, 0.4987, 0.2497], ["I", "3d", 0.8353, 0.1647, 0.7293]], "relaxed_in": "r²SCAN+U+rVV10 (U = 1.7 eV on Mn)", "starting_structure": "a calculated one, made by putting other elements into a structure from the Materials Project or the Crystallography Open Database and relaxing it with the learned potential PET-OMat"}, "values": {"mean_charges_e": {"Mn": 1.19, "Se": -0.64, "I": -0.42}, "mean_basin_volumes_Å3": {"Mn": 12.6, "Se": 31.9, "I": 40.4}}, "ground_state": {"method": "r²SCAN+U+rVV10", "program": "our DFT code", "energy_above_hull_meV_per_atom": 158, "magnetic_order": "ferromagnetic"}, "notes_on_the_results": {"notes": ["The remaining notes are on the crystal's structure and ground state.", "The crystal comes out as a metal with its U, which suits insulators: a U favours moments, and an order of charges or orbitals that would open a gap can be missed."]}, "run_times": {"this_property": ["Our DFT code, r²SCAN+U+rVV10 single point with Bader charges (11 atoms, 252 k-points, spin-polarised): 2.0 min on 16 vCPUs (Intel Xeon)."]}}